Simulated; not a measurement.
{"material": "amorphous SiO₂/largely crystalline HfO₂ with an oxide layer of 75% Zr and 25% Ti", "family": "dipole layers between amorphous silica and largely crystalline hafnia", "design": {"dopant": "Zr", "codopant": "Ti", "share": 25}, "added_cations_1e14_per_cm2": {"Ti": 1.81, "Zr": 5.44}, "method": "Learned potentials made this structure. NEP89 quenched the two films, and PET-MAD relaxed them, and then, with every mass set to 25 u, melted the middle of the stack at 5000 K, held it at 3200 K for 4.5 ps, cooled it to 1400 K in 9 ps and then to 100 K, and relaxed it. r²SCAN at 500 eV (PAW, Γ point, dipole correction) then relaxed it for up to 12 steps, towards 0.12 eV/Å. Atoms tagged 0 stayed where the potentials put them, and those tagged 2 moved as one body. The undoped stacks' and crystalline oxides' values were calculated beforehand in the DFT code, with the same PAW files. A threshold shift is the vacuum step of a blank, which is the same stack with a layer of HfO₂, less this stack's.", "check_against_measurements": "This method missed its check: for six elements, differences between mean shifts were 0.32 V off, where 0.25 was allowed and predicting no change gives 0.44. That supports a large change's direction, and not its size. The other quantities are unchecked. Measured with Ti alone, in other stacks: about +0.25 V for 1 nm of its oxide (Maeng et al., Applied Physics Letters 96, 082905, 2010). No measured shift was compared for Zr.", "limits": "There is no silicon channel, gate metal or fixed charge, and the layer was put at the interface by hand. The potentials have no explicit long-range electrostatics. PET-MAD's energies favour large dipoles more than r²SCAN's do, so it probably exaggerates differences between layers. The slab's free faces can set its gap. The melt's height is fixed by an assumed volume for each oxide, which the added thickness mostly repeats.", "note": "This is one small glass. Its step scatters from glass to glass by 0.6 to 1.2 V, depending on the layer, so only the mean of many is a prediction. A state's shares are as the DFT code divides it among the atoms, and another division would give other shares.", "zero_of_the_shifts": "The blank only adds HfO₂ to HfO₂, which should shift nothing, yet its vacuum step lies 0.26 ± 0.05 V from that of the stack with no layer, for an unknown cause. So the zero of these shifts is unsure by about that much, and those from the blank were mostly more negative than the measured ones. This layer's mean shift is negative from the blank and positive from the stack with no layer, so the calculation doesn't show which way it moves a threshold.", "threshold_shift_of_all_cells_V": {"mean": -0.047, "standard_error": 0.061, "cells": 127, "mean_from_the_stack_with_no_layer": 0.218}, "r2SCAN": {"vacuum_step_hafnia_less_silica_eV": -0.05, "slab_gap_eV": 3.276, "highest_filled_state_shares": {"O": 0.94, "Si": 0.0, "Hf": 0.05, "Zr": 0.01, "Ti": 0.0}, "lowest_empty_state_shares": {"O": 0.22, "Si": 0.01, "Hf": 0.01, "Zr": 0.04, "Ti": 0.72}, "threshold_shift_V": -1.775, "largest_force_left_eV_per_angstrom": 0.612, "dopants": {"Ti": {"effective_coordination_number": 4.84, "oxygen_bond_angstrom": 1.917, "share_of_its_oxygens_on_Si": 0.33, "share_of_its_oxygens_on_Hf": 0.33}, "Zr": {"effective_coordination_number": 4.97, "oxygen_bond_angstrom": 2.063, "share_of_its_oxygens_on_Si": 0.2, "share_of_its_oxygens_on_Hf": 0.64}}, "Si_O_Si_bridges": 44, "oxygens_on_one_Si": 7, "O_O_bonds": 0}, "structure_from_the_learned_potentials": {"cell_angstrom": [10.5, 10.5, 29.0], "elements": "O Si O O O O O O Si Si O O O Si O O O Si O O Si O O O Si Si O Si Si Si Si O O O O O O Si Si O Si O Si O O O O O Si Si O O O Si O O O Si O O Si O Si O O Si Si O O O O O Hf O O O Hf O O O O O O O O O Hf O Hf O O O O O O O Hf O O O O O Hf O Hf O O O Hf O Hf Hf Hf O O O Hf O Hf Hf O O O Hf Hf O Hf O Hf O O Hf O O O Hf O Hf Hf Hf O Hf O O Zr O O O O Ti O O Zr O O Zr O O O Zr Zr O Zr O Ti O O O", "tags": "110000110001111101010001101100011000100010010101110001001001010101101000212111222211222212122122111221111212222212121111211221222122111112122111111111111111111111111111", "positions_angstrom": [[9.589, 3.922, 11.796], [0.475, 1.534, 8.993], [7.84, 9.416, 5.592], [8.157, 5.403, 7.381], [1.144, 0.239, 5.839], [3.814, 4.537, 5.579], [6.675, 8.723, 10.17], [6.977, 0.826, 9.499], [5.002, 1.686, 6.114], [2.759, 5.348, 6.542], [5.724, 2.92, 5.368], [4.368, 1.576, 12.193], [4.631, 10.342, 10.058], [4.343, 0.02, 11.681], [6.833, 0.823, 18.289], [7.452, 5.336, 11.563], [7.448, 3.324, 8.89], [9.042, 5.254, 11.181], [1.737, 1.59, 7.961], [2.884, 9.901, 12.013], [8.158, 5.497, 5.754], [0.932, 2.723, 5.641], [3.029, 6.828, 5.96], [9.275, 5.187, 9.593], [9.654, 8.213, 11.69], [9.995, 9.21, 8.644], [9.775, 8.656, 10.124], [1.18, 0.068, 15.757], [6.322, 9.556, 6.158], [4.019, 7.942, 6.576], [8.679, 4.283, 8.432], [5.36, 5.706, 9.894], [9.755, 6.591, 11.74], [1.177, 5.092, 6.441], [6.14, 9.698, 7.776], [0.122, 8.522, 5.596], [1.903, 10.003, 14.423], [4.744, 5.787, 8.438], [5.435, 4.437, 5.823], [9.903, 0.354, 8.694], [5.86, 5.636, 11.434], [5.652, 0.36, 5.498], [0.051, 3.935, 6.219], [5.021, 4.432, 12.147], [9.838, 3.474, 7.613], [5.44, 2.784, 10.26], [8.956, 8.503, 7.632], [0.498, 1.584, 15.684], [1.478, 10.074, 12.838], [6.292, 2.218, 9.02], [4.578, 7.365, 8.013], [5.369, 8.294, 5.744], [9.338, 4.465, 5.265], [6.566, 8.522, 11.795], [8.583, 6.984, 5.354], [2.973, 9.179, 6.486], [0.454, 2.32, 10.284], [1.333, 9.26, 6.443], [5.412, 1.902, 7.66], [6.584, 9.397, 19.868], [9.041, 8.372, 6.01], [5.604, 9.706, 12.382], [1.845, 1.586, 6.341], [8.138, 8.554, 12.264], [5.596, 4.886, 7.385], [5.383, 2.828, 11.896], [6.075, 9.977, 9.355], [3.397, 1.702, 5.932], [0.407, 8.896, 12.448], [3.217, 5.222, 8.125], [0.969, 8.95, 7.999], [6.674, 5.241, 5.124], [6.476, 7.748, 23.449], [6.601, 5.959, 19.856], [10.433, 6.01, 23.823], [3.294, 3.384, 15.736], [5.057, 4.12, 16.338], [9.296, 4.223, 18.446], [2.375, 9.506, 23.87], [5.18, 9.497, 23.819], [2.693, 4.25, 22.046], [10.474, 4.261, 21.859], [4.117, 7.74, 18.138], [6.629, 2.61, 19.952], [2.375, 6.0, 23.864], [7.949, 0.751, 22.058], [6.475, 0.749, 23.446], [7.621, 9.502, 23.876], [0.407, 4.064, 19.687], [10.48, 0.753, 21.862], [9.863, 7.108, 14.462], [10.425, 2.513, 23.813], [2.699, 0.751, 22.055], [6.691, 4.213, 17.923], [5.23, 7.743, 21.861], [7.952, 7.756, 22.065], [5.552, 7.598, 16.233], [4.842, 9.358, 15.789], [9.398, 0.737, 18.164], [5.222, 4.247, 21.853], [2.369, 2.505, 23.865], [4.058, 9.492, 20.206], [5.384, 0.867, 19.811], [4.395, 6.015, 16.108], [2.928, 9.414, 18.441], [10.482, 7.767, 21.87], [2.111, 0.037, 17.031], [7.946, 4.257, 22.053], [3.813, 6.0, 22.336], [7.616, 2.502, 23.864], [9.064, 6.006, 22.349], [1.225, 4.254, 23.443], [2.594, 5.913, 18.005], [5.228, 0.744, 21.858], [1.368, 9.597, 19.75], [5.178, 5.993, 23.815], [5.41, 7.644, 19.76], [9.31, 2.422, 20.211], [0.253, 7.749, 19.731], [8.134, 5.939, 18.5], [5.174, 2.501, 23.812], [1.43, 5.902, 16.216], [1.536, 7.834, 17.929], [1.231, 7.756, 23.453], [1.226, 0.754, 23.447], [4.076, 6.033, 20.219], [3.815, 9.501, 22.341], [7.621, 5.998, 23.874], [9.059, 2.506, 22.339], [9.305, 6.192, 20.17], [10.431, 9.514, 23.834], [3.81, 2.501, 22.335], [4.17, 2.476, 20.232], [8.847, 6.029, 16.514], [9.32, 9.464, 20.183], [8.057, 2.57, 18.518], [8.202, 2.294, 16.421], [6.471, 4.25, 23.441], [0.17, 0.776, 19.8], [9.068, 9.506, 22.353], [2.7, 7.753, 22.058], [5.313, 4.24, 19.743], [1.333, 2.309, 19.772], [1.356, 5.977, 19.679], [5.729, 0.445, 16.515], [4.393, 0.423, 18.073], [5.758, 7.124, 12.076], [0.764, 0.973, 12.619], [10.349, 9.612, 15.977], [9.038, 0.752, 15.87], [1.48, 4.145, 17.938], [7.649, 10.025, 16.348], [10.482, 7.374, 16.267], [6.827, 7.253, 14.826], [5.718, 2.184, 15.593], [1.446, 3.695, 15.86], [8.869, 3.914, 14.283], [6.782, 7.658, 17.914], [6.684, 2.591, 12.835], [8.261, 5.917, 14.613], [8.044, 9.51, 18.509], [4.116, 4.469, 18.148], [10.246, 2.619, 13.077], [9.402, 7.814, 18.162], [7.371, 2.868, 14.549], [1.062, 3.726, 13.94], [8.732, 1.302, 14.171], [6.583, 4.526, 15.022]]}, "structure_after_r2SCAN": {"cell_angstrom": [10.5, 10.5, 29.0], "elements": "O Si O O O O O O Si Si O O O Si O O O Si O O Si O O O Si Si O Si Si Si Si O O O O O O Si Si O Si O Si O O O O O Si Si O O O Si O O O Si O O Si O Si O O Si Si O O O O O Hf O O O Hf O O O O O O O O O Hf O Hf O O O O O O O Hf O O O O O Hf O Hf O O O Hf O Hf Hf Hf O O O Hf O Hf Hf O O O Hf Hf O Hf O Hf O O Hf O O O Hf O Hf Hf Hf O Hf O O Zr O O O O Ti O O Zr O O Zr O O O Zr Zr O Zr O Ti O O O", "tags": "110000110001111101010001101100011000100010010101110001001001010101101000212111222211222212122122111221111212222212121111211221222122111112122111111111111111111111111111", "positions_angstrom": [[9.481, 4.198, 12.247], [0.462, 1.54, 8.984], [7.84, 9.416, 5.592], [8.157, 5.403, 7.381], [1.144, 0.239, 5.839], [3.814, 4.537, 5.579], [6.664, 8.644, 10.138], [7.013, 0.795, 9.474], [5.002, 1.686, 6.114], [2.759, 5.348, 6.542], [5.724, 2.92, 5.368], [4.296, 1.436, 12.12], [4.653, 10.299, 9.991], [4.312, -0.116, 11.603], [7.038, -0.278, 18.106], [7.392, 5.155, 11.159], [7.448, 3.324, 8.89], [8.995, 5.239, 11.161], [1.737, 1.59, 7.961], [2.877, 9.674, 11.785], [8.158, 5.497, 5.754], [0.932, 2.723, 5.641], [3.029, 6.828, 5.96], [9.439, 4.931, 9.647], [9.581, 8.215, 11.665], [9.995, 9.21, 8.644], [9.764, 8.786, 10.147], [1.354, -0.801, 15.656], [6.322, 9.556, 6.158], [4.019, 7.942, 6.576], [8.679, 4.283, 8.432], [5.158, 5.628, 9.948], [9.612, 6.643, 11.5], [1.177, 5.092, 6.441], [6.14, 9.698, 7.776], [0.122, 8.522, 5.596], [2.108, 9.55, 14.23], [4.744, 5.787, 8.438], [5.435, 4.437, 5.823], [9.903, 0.354, 8.694], [5.846, 5.481, 11.413], [5.652, 0.36, 5.498], [0.051, 3.935, 6.219], [5.178, 4.222, 12.217], [9.838, 3.474, 7.613], [5.408, 2.701, 10.225], [8.956, 8.503, 7.632], [0.605, 0.667, 15.705], [1.532, 9.733, 12.72], [6.307, 2.186, 9.011], [4.578, 7.365, 8.013], [5.369, 8.294, 5.744], [9.338, 4.465, 5.265], [6.547, 8.4, 11.762], [8.583, 6.984, 5.354], [2.973, 9.179, 6.486], [0.417, 2.305, 10.321], [1.333, 9.26, 6.443], [5.412, 1.902, 7.66], [6.805, 8.249, 19.629], [9.041, 8.372, 6.01], [5.544, 9.558, 12.321], [1.845, 1.586, 6.341], [8.092, 8.549, 12.249], [5.596, 4.886, 7.385], [5.429, 2.61, 11.855], [6.109, 9.938, 9.353], [3.397, 1.702, 5.932], [0.408, 8.586, 12.475], [3.217, 5.222, 8.125], [0.969, 8.95, 7.999], [6.674, 5.241, 5.124], [6.682, 6.628, 23.245], [6.812, 4.84, 19.65], [10.638, 4.889, 23.618], [3.53, 2.37, 15.591], [5.346, 3.084, 16.124], [9.547, 3.079, 18.245], [2.58, 8.385, 23.666], [5.385, 8.376, 23.615], [2.899, 3.13, 21.842], [10.679, 3.141, 21.655], [4.383, 6.64, 17.918], [6.864, 1.482, 19.787], [2.581, 4.879, 23.659], [8.154, -0.369, 21.854], [6.68, -0.372, 23.242], [7.826, 8.381, 23.671], [0.608, 2.933, 19.526], [10.685, -0.368, 21.658], [10.254, 6.029, 14.278], [10.63, 1.392, 23.609], [2.904, -0.37, 21.85], [6.956, 3.077, 17.762], [5.435, 6.622, 21.656], [8.157, 6.635, 21.86], [6.063, 6.527, 15.872], [5.241, 8.259, 15.476], [9.598, -0.392, 18.01], [5.428, 3.127, 21.649], [2.574, 1.384, 23.66], [4.278, 8.39, 19.997], [5.587, -0.26, 19.593], [4.926, 4.966, 15.73], [3.165, 8.299, 18.253], [10.687, 6.646, 21.666], [2.3, -1.035, 16.896], [8.151, 3.136, 21.848], [4.019, 4.879, 22.132], [7.822, 1.381, 23.66], [9.269, 4.885, 22.144], [1.431, 3.133, 23.238], [2.883, 4.84, 18.117], [5.434, -0.376, 21.654], [1.598, 8.5, 19.576], [5.384, 4.872, 23.61], [5.667, 6.532, 19.524], [9.54, 1.308, 20.026], [0.457, 6.672, 19.557], [8.386, 4.796, 18.266], [5.38, 1.38, 23.607], [1.774, 4.864, 16.083], [1.809, 6.693, 17.856], [1.437, 6.635, 23.248], [1.431, -0.366, 23.243], [4.224, 4.92, 19.966], [4.02, 8.38, 22.137], [7.826, 4.878, 23.669], [9.264, 1.385, 22.135], [9.491, 5.096, 19.943], [10.636, 8.393, 23.629], [4.015, 1.381, 22.13], [4.389, 1.364, 19.994], [9.27, 4.868, 16.318], [9.54, 8.341, 20.005], [8.289, 1.435, 18.335], [8.325, 1.143, 16.259], [6.677, 3.129, 23.237], [0.398, -0.347, 19.609], [9.273, 8.385, 22.149], [2.905, 6.633, 21.853], [5.581, 3.096, 19.536], [1.55, 1.194, 19.584], [1.54, 4.863, 19.637], [5.999, -0.632, 16.283], [4.646, -0.73, 17.823], [5.818, 6.968, 12.072], [0.749, 0.576, 12.408], [10.624, 8.615, 15.718], [9.196, -0.337, 15.641], [1.78, 3.097, 17.835], [7.879, 8.838, 16.21], [10.813, 6.289, 16.082], [7.305, 6.079, 14.449], [5.911, 1.109, 15.286], [1.708, 2.748, 15.766], [9.244, 2.581, 14.088], [7.077, 6.483, 17.674], [6.769, 2.086, 12.588], [8.73, 4.707, 14.366], [8.294, 8.392, 18.296], [4.429, 3.437, 17.913], [10.602, 2.446, 12.598], [9.676, 6.763, 17.936], [7.539, 1.712, 14.318], [1.423, 3.113, 13.748], [8.551, 0.052, 14.045], [7.062, 3.399, 14.988]]}, "run_times": ["melt and quench of 2 cells with the learned potential PET-MAD, 64 runs (168 atoms): 2,771 to 4,837 s each on 4 vCPUs (AMD EPYC, Intel Xeon).", "r²SCAN relaxation, 128 runs (168 atoms): 106 to 725 s each on 16 vCPUs (AMD EPYC, Intel Xeon).", "HSE06 single point, 4 runs (168 atoms): 511 to 561 s each on 16 vCPUs (AMD EPYC)."]}